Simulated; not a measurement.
{"formula": "WMoSe4", "space_group": "Cmm2", "property": "point defect", "of": {"defect": "interstitial Se"}, "method": {"name": "HSE06 supercell at one k-point, with the atoms held where r²SCAN+rVV10 left them after a search in PBEsol, and corrected for its size", "program": "VASP 6.6.1, with our DFT code for the band gap and the permittivities, and pydefect 0.10.1 for the correction", "known_error": "This sort of defect wasn't checked systematically, but donors' levels deeper than 0.1 eV were 0.3 eV from measured ones on average, and anion vacancies' 0.5 eV."}, "notes": ["Charges from 0 to −2 were calculated, in a supercell of 48 atoms whose images lie 10.1 Å apart. There, at one mean-value k-point, away from Γ, VASP relaxed ten defect structures with PBEsol, and then, with r²SCAN+rVV10, the best at each charge that the defect held. A relaxation stops, often at its first step in the second functional, once it is predicted to gain under 4 meV more in the first or 8 meV in the second, and that gain is counted. One that runs out of steps may have up to 50 meV left. The size correction (after Kumagai and Oba) uses a static permittivity of 6.2 to 15.4 by axis.", "Each charge's spin was chosen in PBEsol, at a k-point that splits degenerate levels, so a higher one may be the true one. Only its likeliest places were calculated, so a lower one may have been missed. Only the nearest neighbours are listed, so longer bonds may be left out."], "caution": "Some of these results are doubtful; see the notes after them.", "values": {"host_band_gap_eV": 1.5, "stable_charges": [0], "further_charges_may_be_stable": true, "transition_levels": []}, "structure": {"cell": {"a": 3.311, "b": 13.329, "c": 5.713}, "sites": [["W", "2a", 0, 0, 0], ["Mo", "2b", 0, 0.5, 0.4978], ["Se", "4e", 0, 0.1247, 0.3323], ["Se", "4e", 0, 0.3756, 0.8327]], "relaxed_in": "r²SCAN+rVV10", "starting_structure": "a calculated one from the Open Quantum Materials Database"}, "ground_state": {"method": "r²SCAN+rVV10", "program": "our DFT code", "energy_above_hull_meV_per_atom": 6, "magnetic_order": "none"}, "notes_on_the_results": {"notes": ["VASP then ran HSE06 on two of the defect's structures and on the perfect cell, with the atoms held. Those are the states that were stable in r²SCAN or might become so, and the hybrid hasn't tested any other charge. The valence-band top is the perfect cell's highest level, moved by r²SCAN's step from its k-point to the true top, and the gap of 1.5 eV is HSE06's by our DFT code. These values leave out spin–orbit coupling, which narrows the ground state's gap by 0.04 eV.", "A carrier is widely spread in the hybrid. In so small a cell its exchange with itself and the size correction then make its level too deep, so that isn't settled.", "A charge of −1 isn't counted, since its last carriers are probably the band's own, which only so small a cell holds near the defect.", "As the Fermi level rises through the gap, the defect's charge seems to go from 0 to −1. (0/−1) isn't settled, and came out 1.42 eV above the valence-band top and 0.07 eV below the conduction-band bottom. No positive state was found to be stable in the gap.", "Counting from the valence-band top, the study from r²SCAN+rVV10's energies, in the same gap, has no level in the gap.", "At a charge of −1, with one unpaired electron and 72% of the atoms' spin on four Mo and two W, it has 2 Se at 2.33 Å. At a charge of 0, it has 2 Se at 2.32 Å.", "At a charge of −1 a carrier has a wide orbital, which in so small a cell gains up to 0.13 eV too much by exchange with itself, so it may be bound that much less.", "No run was made at a positive charge, since the search stops where PBEsol shows no level of the defect's own for more holes, so such a state isn't ruled out.", "The remaining notes are on the crystal's structure and ground state.", "Another structure of this formula, one from the Materials Project in space group P-6m2, lies 5 meV per atom below the crystal.", "At its size, the gap in r²SCAN+rVV10 is typically 20 to 40% too narrow, by our tests, and can be under half the real one."]}, "run_times": {"this_property": ["Our DFT code, r²SCAN single point, 2 runs (6 atoms): 8 s (80 k-points) and 12 s (360 k-points) on 4 vCPUs (AMD EPYC).", "Our DFT code, r²SCAN single point with band energies, 4 runs (6 atoms): from 9 s (80 k-points, bands at 10 k-points) to 15 s (80 k-points, bands at 100 k-points) on 4 vCPUs (AMD EPYC), summing to 47 s.", "Our DFT code, HSE06 single point with band energies (6 atoms, 144 k-points, bands at 4 k-points): 81 s on 16 vCPUs (AMD EPYC).", "Our DFT code, r²SCAN DFPT Γ-point phonons, permittivity and Born charges with their ground state (6 atoms, 144 k-points, further k-points of its own for the field's response): 37 s on 16 vCPUs (AMD EPYC).", "pydefect, finite-size charge corrections, 8 runs: 2 to 3 s each on 4 vCPUs (AMD EPYC), summing to 20 s.", "Its runs, timed or not, include those on the perfect crystal, and the semilocal search for the defect's structures."]}}